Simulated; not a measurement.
{"formula": "CaAl2Si2O7(OH)2·H2O", "space_group": "Cmcm", "property": "the elastic constants, and the bulk, shear and Young's moduli", "method": {"name": "small strains, starting from the crystal as relaxed in vdW-DF2", "program": "VASP 6.6.1", "run_in": "vdW-DF2", "as_run": ["VASP strained the relaxed crystal, in vdW-DF2."], "in_general": "The cell is strained slightly along each independent direction, its atoms are relaxed, and the elastic constants are read from the stresses, in the ground state's own method and magnetic order. The moduli are Hill's means for a dense polycrystal at 0 K. They say how a perfect crystal gives at first, and nothing of when it yields or breaks. Our DFT code, VASP or ABINIT gives the forces and stresses, and our own scripts fit the constants to them. Outside our DFT code they also relax the atoms, and they correct VASP's stress for its cutoff."}, "notes": ["VASP strained the relaxed crystal, in vdW-DF2."], "caution": "Some of these results are doubtful; see the notes after them.", "structure": {"cell": {"a": 5.95, "b": 8.992, "c": 13.384}, "sites": [["Ca", "4c", 0, 0.1632, 0.25], ["Al", "8d", 0.25, 0.25, 0], ["H", "8f", 0, 0.0376, 0.5638], ["H", "8f", 0, 0.165, 0.6894], ["Si", "8f", 0, 0.4835, 0.6333], ["O", "4c", 0, 0.4478, 0.25], ["O", "4c", 0, 0.8957, 0.25], ["O", "8f", 0, 0.144, 0.5513], ["O", "8f", 0, 0.3599, 0.0658], ["O", "16h", 0.2274, 0.3829, 0.6158]], "relaxed_in": "vdW-DF2", "starting_structure": "a measured one from the Crystallography Open Database"}, "values": {"bulk_modulus_in_GPa": null, "shear_modulus_in_GPa": null, "Young's_modulus_in_GPa": null}, "notes_on_the_results": {"notes": ["Stiffness: a strain of about 1% moves atoms by up to 0.22 Å, too far for the stresses to be taken as linear in it, so there are no reliable elastic constants. The crystal is very soft along that motion, or unstable. Atoms of the site O2 move furthest, one of them roughly along a, under the strain ε₃ = −1%, ε₆ = +1.5% (x along a and y in the plane of a and b).", "A linear fit to the stresses all the same gives, in GPa, C₁₁ = 214, C₁₂ = 52.2, C₁₃ = 54.9, C₂₂ = 210, C₂₃ = 68.2, C₃₃ = 266, C₄₄ = 53.8, C₅₅ = 56.2, C₆₆ = −9.7 (atoms relaxed under strains of about 1%, x along a and y in the plane of a and b). By those the crystal would be mechanically unstable. These numbers may be far off, and don't count as results."]}, "run_times": {"this_calculation": ["The learned potential PET-OMat, finite-difference Hessian to precondition DFT's relaxation, 6 runs (38 atoms): 13 to 15 s each on 4 vCPUs (Intel Xeon), summing to 86 s.", "VASP, vdW-DF2 relaxation in a fixed cell for the elastic constants, 6 runs (38 atoms, 64 k-points): from 7.1 min (3 steps) to 40 min (14 steps) on 32 vCPUs, summing to 1.9 h.", "Together these used 62 vCPU-hours."]}}